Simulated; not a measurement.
{"material": "amorphous Ti₆₅Hf₂₅Y₁₀ oxide", "family": "amorphous high-κ oxides", "design": {"base": "Ti", "second": "Hf", "second_percent": 25, "third": "Y", "third_percent": 10, "fourth": null, "fourth_percent": 0, "nitrogen": 0}, "nominal_atomic_percent": {"Hf": 8.47, "O": 66.1, "Ti": 22.03, "Y": 3.39}, "method": "One cell of this glass, which learned potentials quenched from the melt and DFT then relaxed. One cell's values scatter about the glass's. Springs kept the hot anions from pairing. So fast a quench leaves more disorder than a real glass has, and the composition may really crystallise or unmix. VASP then calculated the cells in r²SCAN+rVV10 at one k-point, without spin. A learned potential proposes how the ions follow a strain or a field, and directions in which it slides are pinned. That can leave one cell's modulus a fifth too high. The moduli are Voigt's averages, an upper bound. Neighbours are counted within 1.32 times the cation's usual distance to its three nearest anions, and their means are over the cations. The mean bond length averages each kind of bond's median. The formation energy is from the elements' crystals and molecules, with no correction. The electrons' responses are plain r²SCAN's. The spectrum is of independent electrons on a finer mesh, with the empty bands raised by HSE06's shift. Tauc's line is fitted where α is 30,000 to 200,000 per cm, and no gap is given where it ends well below the cells' lowest transitions. The index is at 633 nm, from ε∞ in a finite field, with that spectrum's dispersion.", "check_against_measurements": {"summary": "Against measurements on dense films and bulk glasses of oxides and oxynitrides, this method's mean error, and its root-mean-square error in a change, were: density 1% low and 5% (45 cases); Young's modulus 18% low and 21% (29 cases); index 1% high and 3% (34 cases); dielectric constant κ 3% low and 37% (76 cases); Tauc gap 13% low and 23% (31 cases, and 1 with no value). Over amorphous materials of all sorts, they were 1% high and 2% for 50 bond lengths, and 1% high and 13% for 53 coordination numbers. No formation energy or thermal conductivity was compared.", "properties": {"density": {"bar": "met", "least_change_taken_as_resolved": "12%"}, "Young's modulus": {"bar": "missed, with an error in a change of 21% (23% among films), against a bar of 11% and 64% for predicting no change", "least_change_taken_as_resolved": "26%"}, "refractive index": {"bar": "missed, with an error in a change of 4.1% among films, against a bar of 3.5% and 19% for predicting no change", "least_change_taken_as_resolved": "7%"}, "dielectric constant κ": {"bar": "missed, with an error in a change of 37% (45% among films), against a bar of 15% and 90% for predicting no change", "least_change_taken_as_resolved": "57%"}, "Tauc gap": {"bar": "missed, with an error in a change of 23%, against a bar of 9% and 39% for predicting no change", "least_change_taken_as_resolved": "26%"}, "mean bond length": {"bar": "missed, with an error in a change of 2.7% among films, against a bar of 2% and 22% for predicting no change", "least_change_taken_as_resolved": "4%"}, "mean coordination number": {"bar": "missed, with an error in a change of 13% (15% among films), against a bar of 10% and 69% for predicting no change", "least_change_taken_as_resolved": "17%"}}}, "atoms_in_the_cell": {"Hf": 9, "O": 65, "Ti": 22, "Y": 2}, "density_g_per_cm3": 5.427, "youngs_modulus_gpa": 120.501, "mean_coordination": 5.818, "mean_bond_length_angstrom": 2.013, "formation_energy_ev_per_atom": -3.445, "static_dielectric_constant": 22.502, "refractive_index": 2.241, "tauc_gap_ev": 4.269, "bulk_modulus_gpa": 80.856, "shear_modulus_gpa": 48.138, "electronic_dielectric_constant": 4.781, "hse06_gap_between_levels_at_gamma_ev": 4.298, "failures": [], "structure_from_the_learned_potential": {"cubic_cell_side_angstrom": 10.585, "positions_angstrom": {"Hf": [[0.91, 6.834, 6.224], [9.13, 5.261, 4.932], [10.264, 3.144, 7.532], [10.021, 1.057, 10.301], [3.573, 3.96, 6.922], [4.157, 4.163, 10.537], [4.533, 0.865, 5.958], [9.595, 1.601, 4.873], [4.289, 6.951, 7.792]], "O": [[9.085, 7.688, 0.356], [3.721, 8.301, 0.895], [8.004, 9.456, 7.378], [8.1, 5.258, 10.349], [9.329, 4.074, 3.164], [5.656, 7.857, 6.651], [2.507, 9.816, 2.875], [6.507, 7.613, 1.122], [1.616, 4.076, 7.701], [3.638, 1.458, 3.972], [3.672, 9.663, 5.617], [8.136, 0.212, 0.035], [2.868, 2.015, 6.328], [0.784, 1.14, 3.836], [5.464, 3.158, 2.863], [3.477, 5.498, 9.143], [3.886, 2.193, 0.796], [5.455, 0.758, 7.77], [5.358, 2.904, 6.227], [10.217, 4.581, 9.164], [1.644, 3.479, 2.884], [7.076, 4.47, 4.568], [3.317, 0.368, 9.47], [7.67, 5.926, 6.399], [5.224, 5.184, 7.174], [8.973, 6.874, 2.853], [3.054, 4.114, 4.955], [1.403, 0.8, 0.689], [10.004, 5.308, 6.888], [0.695, 5.848, 1.606], [8.696, 3.31, 5.971], [5.326, 7.984, 9.282], [4.173, 5.558, 1.368], [7.58, 4.169, 8.146], [0.023, 8.91, 2.708], [8.051, 7.278, 8.429], [1.812, 7.701, 4.589], [2.815, 6.217, 6.629], [10.221, 2.972, 0.676], [2.097, 3.862, 10.566], [4.004, 6.93, 3.553], [0.524, 5.527, 4.664], [8.075, 1.803, 3.566], [6.036, 0.563, 2.249], [9.785, 1.164, 6.91], [9.493, 7.418, 5.435], [9.508, 10.097, 5.064], [0.855, 1.909, 8.93], [8.028, 9.654, 2.732], [6.934, 5.115, 2.07], [3.715, 2.78, 8.824], [0.514, 2.88, 5.576], [5.929, 3.099, 9.92], [0.866, 6.778, 8.586], [4.991, 8.936, 3.128], [8.859, 2.294, 9.113], [6.19, 0.382, 5.001], [9.805, 0.672, 1.774], [1.087, 8.427, 0.196], [7.317, 8.366, 4.69], [5.578, 10.362, 10.247], [2.94, 8.491, 8.585], [0.601, 8.755, 7.008], [10.289, 9.959, 9.002], [7.678, 2.623, 1.199]], "Ti": [[4.624, 1.697, 2.446], [10.566, 7.589, 1.365], [7.389, 7.799, 6.509], [2.3, 1.852, 10.011], [4.781, 7.256, 1.896], [8.688, 5.624, 8.322], [6.693, 4.13, 6.403], [7.857, 6.426, 1.34], [3.271, 8.717, 4.15], [7.956, 0.765, 1.82], [0.964, 0.002, 2.402], [2.105, 2.528, 4.636], [9.71, 9.944, 7.067], [7.769, 3.427, 10.096], [4.13, 9.198, 9.973], [0.17, 4.007, 1.946], [9.111, 8.534, 3.966], [5.041, 1.355, 9.338], [1.11, 8.555, 8.93], [7.281, 3.531, 2.975], [6.421, 9.782, 3.717], [1.419, 5.028, 9.21]], "Y": [[7.38, 8.917, 9.782], [2.346, 5.589, 3.47]]}}, "structure_relaxed_by_dft": {"cubic_cell_side_angstrom": 10.586, "positions_angstrom": {"Hf": [[0.902, 6.828, 6.24], [9.126, 5.296, 4.9], [10.261, 3.155, 7.529], [10.024, 1.059, 10.301], [3.568, 3.967, 6.942], [4.169, 4.154, 10.543], [4.529, 0.875, 5.946], [9.595, 1.622, 4.877], [4.296, 6.944, 7.794]], "O": [[9.085, 7.676, 0.378], [3.73, 8.296, 0.904], [8.016, 9.462, 7.37], [8.09, 5.272, 10.324], [9.329, 4.072, 3.154], [5.658, 7.858, 6.652], [2.497, 9.819, 2.894], [6.52, 7.612, 1.155], [1.611, 4.093, 7.709], [3.634, 1.46, 3.975], [3.655, 9.676, 5.631], [8.134, 0.202, 0.025], [2.866, 2.02, 6.336], [0.768, 1.16, 3.821], [5.463, 3.131, 2.86], [3.499, 5.466, 9.12], [3.889, 2.191, 0.788], [5.437, 0.734, 7.761], [5.359, 2.908, 6.225], [10.221, 4.591, 9.172], [1.648, 3.484, 2.889], [7.066, 4.491, 4.541], [3.314, 0.36, 9.469], [7.666, 5.929, 6.385], [5.236, 5.187, 7.165], [8.933, 6.844, 2.911], [3.042, 4.115, 4.973], [1.408, 0.808, 0.688], [10.002, 5.312, 6.882], [0.699, 5.859, 1.599], [8.699, 3.32, 5.937], [5.333, 7.967, 9.291], [4.167, 5.561, 1.361], [7.611, 4.161, 8.121], [0.022, 8.893, 2.722], [8.057, 7.293, 8.415], [1.815, 7.693, 4.606], [2.812, 6.216, 6.64], [10.232, 2.966, 0.685], [2.11, 3.86, 10.56], [4.007, 6.926, 3.569], [0.517, 5.527, 4.664], [8.087, 1.802, 3.545], [6.035, 0.549, 2.242], [9.773, 1.183, 6.916], [9.502, 7.433, 5.45], [9.527, 10.109, 5.064], [0.846, 1.93, 8.931], [8.029, 9.658, 2.747], [6.933, 5.075, 2.015], [3.717, 2.769, 8.827], [0.519, 2.882, 5.592], [5.927, 3.097, 9.914], [0.862, 6.792, 8.591], [4.984, 8.932, 3.14], [8.86, 2.297, 9.127], [6.196, 0.412, 4.985], [9.806, 0.624, 1.752], [1.086, 8.463, 0.204], [7.326, 8.384, 4.704], [5.573, 10.354, 10.253], [2.946, 8.478, 8.595], [0.608, 8.761, 7.017], [10.3, 9.976, 8.999], [7.683, 2.605, 1.186]], "Ti": [[4.611, 1.675, 2.436], [0.004, 7.597, 1.355], [7.392, 7.802, 6.512], [2.301, 1.853, 10.002], [4.785, 7.243, 1.913], [8.689, 5.633, 8.317], [6.697, 4.136, 6.382], [7.868, 6.422, 1.364], [3.266, 8.722, 4.164], [7.942, 0.754, 1.804], [0.957, 0.007, 2.393], [2.1, 2.525, 4.645], [9.716, 9.965, 7.072], [7.768, 3.434, 10.093], [4.133, 9.184, 9.98], [0.174, 4.011, 1.954], [9.124, 8.551, 3.981], [5.038, 1.34, 9.329], [1.115, 8.571, 8.918], [7.276, 3.518, 2.971], [6.413, 9.778, 3.73], [1.413, 5.032, 9.229]], "Y": [[7.38, 8.903, 9.792], [2.352, 5.585, 3.487]]}}, "run_times": ["melt and quench on the learned potential PET-MAD-S 1.6, 6 runs (98 to 103 atoms): 6,197 to 7,615 s each on 4 vCPUs (AMD EPYC).", "r²SCAN+rVV10 relaxation in VASP, 6 runs (98 to 103 atoms): 398 to 3,695 s each on 16 vCPUs (AMD EPYC).", "r²SCAN response to a field in VASP, 4 runs (98 to 103 atoms): 988 to 2,377 s each on 16 vCPUs (AMD EPYC, Intel Xeon).", "r²SCAN+rVV10 force constants in VASP, 4 runs (98 to 103 atoms): 814 to 1,060 s each on 16 vCPUs (AMD EPYC, Intel Xeon).", "r²SCAN+rVV10 elastic constants in VASP, 6 runs (98 to 103 atoms): 903 to 3,567 s each on 16 vCPUs (AMD EPYC, Intel Xeon).", "HSE06 levels in VASP, 4 runs (98 to 103 atoms): 226 to 320 s each on 16 vCPUs (AMD EPYC, Intel Xeon).", "r²SCAN optical spectrum in VASP, 4 runs (98 to 103 atoms): 550 to 1,227 s each on 16 vCPUs (AMD EPYC, Intel Xeon)."]}